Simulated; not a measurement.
{"step": "CH3NH* → CH3* + NH*", "face": "TiSi(210)", "about": "Part of a network of reactions for the thermal atomic layer deposition of TiSi on itself. The slab was cut from the crystal at rev-vdW-DF2's lattice (a = 6.520, b = 3.632, c = 4.994 Å), and is 8.2 Å thick, with its lowest 56% of atoms held and Si outermost. In rev-vdW-DF2 it had the lowest surface energy of 38 endings of 9 low-index faces that aren't polar, each in its smallest cell, at chemical potentials midway between those of the film's equilibria with its two neighbouring solids. In rev-vdW-DF2's tests of this slab with Cl, CO and an adatom, a finer k-mesh than the energies' moved an energy of adsorption by up to 0.005 eV (0.3%), a wider cell (where the site was the same) by 0.006 eV (0.4%), and more held layers by 0.03 eV (1.6%), where the percentages are of those energies' mean size.", "method": "Plane-wave PAW DFT in our DFT code. rev-vdW-DF2 made the structures and vibrations, from starts that learned potentials proposed, and r²SCAN+rVV10, optB88-vdW and RPBE are single points on those structures. optB88-vdW is close kin to rev-vdW-DF2, so their agreement shows little, and RPBE has no dispersion, so it binds large fragments too weakly. A star marks what is adsorbed. Each fragment is alone in its cell on a clean face, where a film that grows is crowded and rough. Energies are electronic, with no zero-point energy unless they say so. The slab is Ti32Si32, with its lowest 36 atoms held, in a cell of 0.97 nm² by 25 Å, with a dipole correction. Its k-mesh is 2×2 shifted for structures and 3×3 shifted for energies, which are extrapolated from a Gaussian smearing of 0.2 eV. Each energy had a search for lower electronic states. rev-vdW-DF2's also tested for a magnet, and the other methods have spin only where it found one. Wavenumbers are with the slab held still, so by the reduced mass the stretch of a bond to one of its atoms is too low, by up to about half where that atom is much the lighter. Reactants and products are each at their lowest found, and apart, from runs that aren't among those timed here. Atoms count as bonded within 1.22 times the sum of their covalent radii plus 0.1 Å, and hollows of different stacking aren't told apart.", "search": "The learned potential PET-MAD began 18 scans and 40 guesses with the bonds half made, and refined the lowest, which it also tried at 24 other places. Another learned potential climbed from 32 copies of the lowest tops. DFT tried 2 of the lowest paths, and a lower one may exist. Moves between sites and conformers are taken to be faster than the step. One calculator jumped between all these structures, which is the likely cause of any warning on its trajectory's energy.", "known_errors": ["Against 15 barriers of small molecules on Ru, Rh, Ir and NiAl, derived from measurements (three are those of functionals that match molecular beams, one of them RPBE), the mean absolute error was 0.41 eV (46% of the mean size) in rev-vdW-DF2, 0.50 (55%) in r²SCAN+rVV10, 0.35 (39%) in optB88-vdW and 0.16 (18%) in RPBE. On average rev-vdW-DF2 put the 7 from the gas 0.56 eV (77%) too low, the 5 splittings on the surface 0.29 eV (31%) too low and the 3 recombinations 0.28 eV (22%) too high. In rev-vdW-DF2, 29 differences between them of over 0.2 eV (0.87 on average) were 58% off, and 86% had the right sign. So rev-vdW-DF2 missed our pass mark (0.2 eV and 25%, with differences under 50% off and 85% right in sign). RPBE met it. Trends between faces are barely tested. No measured case had a halogen, a precursor or a large ligand, or was on Mo or a silicide.", "A random 162 steps were searched again on PET-MAD alone, about three times as hard and from another seed. In rev-vdW-DF2 its top was over 0.1 eV lower (about 14% of a typical barrier) in 24, and that much higher in 11. Only 10 of the lower ones were converged saddles that lead to the products, and those were at most 0.5 eV lower.", "As a test of the program alone, VASP made r²SCAN+rVV10 single points on the same structures for 1099 steps of smaller fragments without spin. Its barriers differed from our DFT code's by a mean 0.004 eV (0.6% of their mean size), and by at most 0.03."], "outcome": "The top is a saddle that was converged on DFT's forces, with a negative curvature along its mode. DFT relaxations from its two sides gave the structures before and after it. Those could stop at 0.05 eV/Å, so either may be a shelf and no true minimum.", "top_above_the_reactants_eV": {"rev-vdW-DF2": 1.34, "r²SCAN+rVV10": 1.44, "optB88-vdW": 1.35, "RPBE": 1.57, "range": "0.23 eV, 16% of their mean size (0.10 eV without RPBE)"}, "reaction_energy_eV": {"rev-vdW-DF2": -0.69, "r²SCAN+rVV10": -0.75, "optB88-vdW": -0.66, "RPBE": -0.37, "range": "0.38 eV, 62% of their mean size (0.09 eV without RPBE)", "signs": "agree"}, "rates": {"about": "By transition-state theory, at kT/h over the highest in free energy of the top and the two sides, with no tunnelling, diffusion or count of equivalent paths. Where two fragments meet, a constant is per site, and is to be multiplied by both coverages. The adsorbate's atoms vibrate harmonically on a rigid slab, with imaginary modes and those under 50 cm⁻¹ raised to that, which understates the entropy of what is loosely bound.", "°C": [200, 300, 400], "forward": {"rev-vdW-DF2_zero_point_change_to_the_top_eV": -0.15, "rev-vdW-DF2_prefactor_over_the_top_at_300_°C_per_s": "8.8e+12", "log10_rate_constant_per_s": {"rev-vdW-DF2": [0.1, 2.5, 4.1], "r²SCAN+rVV10": [-0.9, 1.6, 3.4], "optB88-vdW": [0.1, 2.4, 4.1], "RPBE": [-2.3, 0.4, 2.4], "range": [2.4, 2.1, 1.7], "range_without_RPBE": [1.0, 0.9, 0.7]}}, "backward": {"rev-vdW-DF2_zero_point_change_to_the_top_eV": -0.02, "rev-vdW-DF2_prefactor_over_the_top_at_300_°C_per_s": "2.8e+13", "log10_rate_constant_per_s": {"rev-vdW-DF2": [-8.0, -4.2, -1.5], "r²SCAN+rVV10": [-9.8, -5.7, -2.8], "optB88-vdW": [-7.8, -4.1, -1.4], "RPBE": [-7.2, -3.5, -0.9], "range": [2.6, 2.2, 1.9], "range_without_RPBE": [2.0, 1.6, 1.4]}}}, "in_rev-vdW-DF2": {"apart": {"CH3NH*": "N to 1 Si and 1 Ti", "CH3*": "C to 1 Si and 2 Ti; H to 1 Ti", "NH*": "N to 1 Si and 2 Ti"}, "along_the_path": {"before": {"eV_against_the_top_on_the_structures_mesh": -1.11, "parting_C1–N5_Å": 1.47, "bonded": "C to 1 Ti; H to 1 Ti; N to 1 Si and 2 Ti"}, "top": {"eV_against_the_top_on_the_structures_mesh": 0.0, "parting_C1–N5_Å": 1.99, "bonded": "C to 1 Ti; H to 1 Ti; N to 1 Si and 2 Ti"}, "after": {"eV_against_the_top_on_the_structures_mesh": -1.88, "parting_C1–N5_Å": 3.54, "bonded": "C to 1 Si and 1 Ti; H to 1 Ti; N to 1 Si and 2 Ti"}}, "at_the_top": {"bonds_to_the_slab_Å": {"C1–Ti(s)": [2.33], "H2–Ti(s)": [2.11], "N5–Si(s)": [1.82], "N5–Ti(s)": [2.13, 2.26]}, "own_bonds_Å": {"C1–H2": 1.12, "C1–H3": 1.09, "C1–H4": 1.09, "N5–H6": 1.02}, "bader_charge_e": -1.09, "bader_charges_e": {"C1": -0.15, "H2": 0.02, "H3": 0.05, "H4": 0.05, "N5": -1.46, "H6": 0.4}, "work_function_eV": {"clean": 4.59, "with_it": 3.96}, "d_band_centre_of_the_bonded_atoms_when_clean_eV": 1.05, "largest_move_of_a_slab_atom_Å": 0.25, "wavenumbers_cm-1": "623i 120 167 202 240 367 483 622 732 776 950 1152 1319 1388 2641 3038 3124 3412", "structure_Å": "C1 0.00 0.00 2.01; H2 -1.07 0.10 1.69; H3 0.16 -0.98 2.45; H4 0.28 0.84 2.64; N5 1.60 0.06 0.83; H6 2.14 -0.11 1.69; Ti(s) -0.36 0.16 -0.29; Ti(s) 2.38 -1.08 -0.79; Si(s) 1.79 1.68 0.02"}}, "run_times": ["a search for a fragment's poses with the learned potential PET-MAD (70 atoms): 124 s on 16 vCPUs (AMD EPYC).", "a search for a step's saddles with the learned potential PET-MAD (70 atoms): 739 s on 16 vCPUs (AMD EPYC).", "rev-vdW-DF2 search for a saddle and its ends in our DFT code, with the learned potential PET-MAD choosing the steps (70 atoms): 654 s on 16 vCPUs (AMD EPYC).", "rev-vdW-DF2 relaxation of a slab in our DFT code (64 atoms): 52 s on 16 vCPUs (Intel Xeon).", "rev-vdW-DF2 single point on a slab in our DFT code, with a search for lower electronic states, 3 runs (64 to 70 atoms): 60 to 441 s each on 16 vCPUs (AMD EPYC, Intel Xeon).", "r²SCAN+rVV10 single point on a slab in our DFT code, with a search for lower electronic states, 2 runs (64 to 70 atoms): 90 to 346 s each on 16 vCPUs (AMD EPYC, Intel Xeon).", "optB88-vdW single point on a slab in our DFT code, with a search for lower electronic states, 2 runs (64 to 70 atoms): 30 to 72 s each on 16 vCPUs (AMD EPYC, Intel Xeon).", "RPBE single point on a slab in our DFT code, with a search for lower electronic states, 2 runs (64 to 70 atoms): 26 to 32 s each on 16 vCPUs (AMD EPYC, Intel Xeon).", "searches for saddles and their ends with a learned potential, and not DFT (70 atoms): 30 s on one shared H100.", "rev-vdW-DF2 force constants of an adsorbate by finite differences in our DFT code (70 atoms): 387 s on 16 vCPUs (AMD EPYC)."]}